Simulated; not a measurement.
{"subject": "A step of wet etching: the Ge–Si bond of Ge(OH)₃–SiH₃, attacked in water by F⁻ with NH₄⁺, with 3 further water molecules", "context": "The cluster is a free molecule that stands for one site of SiGe, with no lattice to hold it. The etchant is met in ammonium fluoride. Clusters and etchants are crossed systematically, so this needn't be a workable etch, and one step's rate isn't a film's etch rate.", "cluster_smiles": "[OH][Ge:1]([OH])([OH])[SiH3:2]", "etchant_smiles": "[F-:3].[NH4+]", "numbered_atoms": "1 is the centre, 2 leaves it, and 3 or an atom like it attacks. Protons on N, O, S and halogens are free to move, so the names are of the starting forms.", "total_charge": 0, "method": {"search": "A learned potential (OrbMol-v2), with a correction for the solvent that we fitted to DFT, searched at random for the complexes, intermediates and saddles, with protons passing directly or by way of the other molecules. It kept only paths on which the named etchant breaks the named bond, though a water may bind the centre too, and which leave the cluster's other bonds whole. So an attack by another of the molecules, on another bond or on a capping group may be faster. Most of that search ran on a quicker network that we taught to copy the potential, which then refined the lowest. All structures are closed shells, so no path by way of radicals, or of the solid's own electrons and holes, was searched.", "structures_and_vibrations": "B3LYP-D4 in PySCF, in a C-PCM continuum of water with SMD's radii (but at least 2 Å for metals), then converged the lowest candidates, followed each saddle downhill to both its ends by relaxations in short steps, and gave the vibrations, by differences of its forces. Its basis is def2-SVP on H to F, and def2-TZVP on heavier atoms without the main groups' f functions, with diffuse functions on N, chalcogens and halogens. Every structure, vibration and energy here is from DFT or beyond. ", "energies": "Final energies are single points by PySCF, in the def2-TZVPD basis with density fitting, in SMD's continuum of water at 25 °C, with SMD18's radii for Br and I and at least 2 Å for each metal. Elements past Kr have def2's scalar-relativistic core potentials, and there is no other relativity, no spin–orbit coupling and no counterpoise correction. The second continuum is C-PCM, with 1.2 times the van der Waals radii (1.32 Å for H, and at least 2.4 Å for metals) and no surface tensions. The values in a vacuum are on the same structures. There most ions with two or more negative charges don't bind their last electrons, which only the basis holds in. CCSD(T) is a composite estimate of its basis limit in a vacuum, with ωB97M-V's solvation energy added: Hartree–Fock in quadruple zeta, MP2's correlation extrapolated from triple and quadruple zeta (both by PySCF), and Psi4's DLPNO-CCSD(T) less its local MP2 in triple zeta, with its normal cut-offs, but for a tight one on pairs and looser ones on triples. The bases are jun-cc-pV(n+d)Z for H, B to F and Al to Cl, cc-pwCVnZ for the d block, and aug-cc-pwCVnZ less its highest diffuse shell for the heavier p block, with core potentials from Cu on. The d block's outer cores and the heavier p block's d shells are correlated, and other cores are frozen. On 14 small reactions of ours, the local approximation was 0.014 eV (0.6% of their mean size) from canonical CCSD(T) on average, and at most 0.04 eV (3%), and bound every complex a little too weakly.", "charges_and_bond_orders": "Charges, Wiberg's bond orders (both in intrinsic atomic orbitals) and frontier levels are ωB97M-V's in SMD. Atoms are numbered by their lines in that point's own structure, and angles are in degrees.", "free_energies": "A free energy adds to each method's energy the zero-point and thermal terms of a rigid rotor and harmonic oscillator, with Grimme's free-rotor entropy for soft modes, at 1 mol/L. Each state is the lowest arrangement that was found for it, with no symmetry number or entropy of conformers, so values are for one bond. Changes of conformer and of hydrogen bonds, the moves of protons away from an intermediate's centre or within the reactants' and products' complexes, and a metal's uptake of water are all taken to be fast.", "barriers_and_rates": "The barrier is the largest rise in free energy along the path, from the separate reactants, their complex, or any intermediate that is reached before that rise's top. B3LYP-D4, with estimated thermal terms, judges which minima off the path are so reached. But where such a minimum seemed deep enough to raise the barrier, and its way in lay within about 30 kJ/mol of that top, ωB97M-V at 25 °C settles it for all methods. Every method's barrier is along the path that is lowest by ωB97M-V, which needn't be its own lowest. Rates are Eyring's, with no tunnelling or recrossing. The continuum is that of pure water at 25 °C at every temperature, which is a rough stand-in for a hot or concentrated bath, and its own entropy is counted in the energy. Bringing molecules together costs a gas's entropy here, so a barrier from the separate reactants probably grows too fast with temperature, by roughly 15 kJ/mol in 100 K, and these rates give no reliable activation energy."}, "known_errors": "These calculations missed their check against measurements, in every method. On 31 measured rates of molecules in water, ωB97M-V's barriers are 13 kJ/mol (17%) off on average, which is over a hundredfold in rate. It orders 49 of 53 clearly different pairs of molecules' rates rightly, but its differences are about as far off as the measured ones are large. Against 19 etch rates of Si, Ge and their compounds, each taken as one site's barrier, it's 27 kJ/mol (30%) off, and orders only 16 of 21 clear pairs rightly, so it doesn't predict selectivities. Its 22 activation energies are 30 kJ/mol (51%) too low on average. No molecule tested an oxidation, fluoride's attack on Si, or any bond of Si or Ge but Si–O, and nothing tested HfO₂, ZrO₂, a low-k film or any III–V compound but AlN. For bonds of Ge, ωB97M-V rightly makes SiGe slower than Si in TMAH, but with a barrier 40 kJ/mol (46%) too high. That of Ge in H₂O₂ is 57 (83%) too high, which wrongly makes it slower than Si there, though it really etches far faster. In our own tests, three new searches in place of the one, with an earlier and less thorough way of following them up, moved 102 barriers by 4 kJ/mol (6%) on average, 13 of them by over 10, and by at most 26. Converging and vibrating the structures again in a triple-zeta basis on every atom moved 21 smaller cases' barriers by 1.2 kJ/mol (1.4%) on average, and by at most 4. The forces leave out the grid's response. Adding it, on a finer grid, moved 34 structures' free energies by 0.3 kJ/mol on average (0.4% of a typical barrier), and by at most 3.", "separate_reactants": {"about": "The zero of every level is the cluster alone at 1 mol/L, and the etchant together with its waters at 1 mol/L, each in the continuum. That leaves out the coming together of F⁻ and NH₄⁺ from a dilute bath, whose free energy is −6 kJ/mol by ωB97M-V at 1 mol/L, from three waters round each. The etchant's waters are arranged as in a further search, for forms with fewer hydrogen bonds, whose softer vibrations lower the free energy. ", "cluster": {"centre": "Ge2", "centre's_charge": 1.35, "centre's_neighbours": [{"atoms": "Ge2–Si5", "group": "SiH₃, which leaves", "length_ang": 2.4, "bond_order": 0.9, "charge": 0.41}, {"atoms": "Ge2–O1", "group": "OH", "length_ang": 1.802, "bond_order": 0.75, "charge": -0.89, "hydrogen_bonds_accepted": 0, "angle_from_the_leaving_atom": 115}, {"atoms": "Ge2–O3", "group": "OH", "length_ang": 1.795, "bond_order": 0.76, "charge": -0.88, "hydrogen_bonds_accepted": 0, "angle_from_the_leaving_atom": 117}, {"atoms": "Ge2–O4", "group": "OH", "length_ang": 1.808, "bond_order": 0.73, "charge": -0.89, "hydrogen_bonds_accepted": 0, "angle_from_the_leaving_atom": 114}], "highest_filled_eV": -10.209, "lowest_empty_eV": 0.716}, "etchant_with_its_waters": {"molecules": "F⁻ + NH₄⁺ + 3 H₂O", "highest_filled_eV": -11.274, "imaginary_modes_counted_as_real_per_cm": ["50i", "33i", "23i", "15i"]}}, "mechanism": "associative: the centre takes a new group, and the bond breaks afterwards", "lowest_path_found": [{"point": "the reactants' complex", "molecules": "GeSiH₆O₃ + F⁻ + NH₄⁺ + 3 H₂O", "free_energy_at_25_C_kJ_per_mol": {"ωB97M-V": 27.9, "PBE0-D3(BJ)": 21.0, "r²SCAN-D4": 19.9, "LC-ωPBE-D3(BJ)": 30.5, "ωB97M-V in C-PCM": 14.8}, "energy_without_thermal_terms_by_ωB97M-V_kJ_per_mol": -54.4, "centre": "Ge2", "centre's_charge": 1.31, "centre's_neighbours": [{"atoms": "Ge2–Si5", "group": "SiH₃, which leaves", "length_ang": 2.39, "bond_order": 0.93, "charge": 0.42}, {"atoms": "Ge2–O1", "group": "OH", "length_ang": 1.806, "bond_order": 0.75, "charge": -0.88, "hydrogen_bonds_accepted": 1, "angle_from_the_leaving_atom": 109}, {"atoms": "Ge2–O3", "group": "OH", "length_ang": 1.804, "bond_order": 0.74, "charge": -0.91, "hydrogen_bonds_accepted": 0, "angle_from_the_leaving_atom": 115}, {"atoms": "Ge2–O4", "group": "OH", "length_ang": 1.791, "bond_order": 0.8, "charge": -0.9, "hydrogen_bonds_accepted": 0, "angle_from_the_leaving_atom": 112}]}, {"point": "saddle 1", "what": "Between the two ends of its descents, Ge2–F6 forms.", "unstable_mode_per_cm": "51i", "that_mode_mostly_changes": ["Ge2–F6"], "free_energy_at_25_C_kJ_per_mol": {"ωB97M-V": 36.9, "PBE0-D3(BJ)": 39.3, "r²SCAN-D4": 34.9, "LC-ωPBE-D3(BJ)": 44.2, "ωB97M-V in C-PCM": 24.9}, "energy_without_thermal_terms_by_ωB97M-V_kJ_per_mol": -41.4, "centre": "Ge2", "centre's_charge": 1.33, "centre's_neighbours": [{"atoms": "Ge2–Si5", "group": "SiH₃, which leaves", "length_ang": 2.379, "bond_order": 0.92, "charge": 0.43}, {"atoms": "Ge2–O1", "group": "OH", "length_ang": 1.826, "bond_order": 0.69, "charge": -0.86, "hydrogen_bonds_accepted": 1, "angle_from_the_leaving_atom": 115}, {"atoms": "Ge2–O3", "group": "OH", "length_ang": 1.823, "bond_order": 0.73, "charge": -0.9, "hydrogen_bonds_accepted": 0, "angle_from_the_leaving_atom": 107}, {"atoms": "Ge2–O4", "group": "OH", "length_ang": 1.804, "bond_order": 0.74, "charge": -0.89, "hydrogen_bonds_accepted": 0, "angle_from_the_leaving_atom": 121}, {"atoms": "Ge2–F6", "group": "F", "length_ang": 2.521, "bond_order": 0.12, "charge": -0.68, "hydrogen_bonds_accepted": 2, "angle_from_the_leaving_atom": 75}]}, {"point": "intermediate 1", "what": "an adduct", "molecules": "GeSiH₆O₃F⁻ + NH₄⁺ + 3 H₂O", "free_energy_at_25_C_kJ_per_mol": {"ωB97M-V": 33.3, "PBE0-D3(BJ)": 35.1, "r²SCAN-D4": 26.9, "LC-ωPBE-D3(BJ)": 41.8, "ωB97M-V in C-PCM": 19.1}, "energy_without_thermal_terms_by_ωB97M-V_kJ_per_mol": -51.1, "centre": "Ge2", "centre's_charge": 1.33, "centre's_neighbours": [{"atoms": "Ge2–Si5", "group": "SiH₃, which leaves", "length_ang": 2.388, "bond_order": 0.9, "charge": 0.4}, {"atoms": "Ge2–O1", "group": "OH", "length_ang": 1.885, "bond_order": 0.59, "charge": -0.88, "hydrogen_bonds_accepted": 1, "angle_from_the_leaving_atom": 104}, {"atoms": "Ge2–O3", "group": "OH", "length_ang": 1.832, "bond_order": 0.68, "charge": -0.85, "hydrogen_bonds_accepted": 1, "angle_from_the_leaving_atom": 121}, {"atoms": "Ge2–O4", "group": "OH", "length_ang": 1.814, "bond_order": 0.73, "charge": -0.89, "hydrogen_bonds_accepted": 0, "angle_from_the_leaving_atom": 123}, {"atoms": "Ge2–F6", "group": "F", "length_ang": 2.067, "bond_order": 0.32, "charge": -0.66, "hydrogen_bonds_accepted": 1, "angle_from_the_leaving_atom": 83}]}, {"point": "saddle 2", "what": "Between the two ends of its descents, Ge2–Si5 breaks and H13 moves from O4 to Si5.", "unstable_mode_per_cm": "76i", "that_mode_mostly_changes": ["Ge2–Si5", "Si5–H13"], "free_energy_at_25_C_kJ_per_mol": {"ωB97M-V": 160.9, "PBE0-D3(BJ)": 156.7, "r²SCAN-D4": 156.6, "LC-ωPBE-D3(BJ)": 178.3, "ωB97M-V in C-PCM": 146.1}, "energy_without_thermal_terms_by_ωB97M-V_kJ_per_mol": 96.4, "centre": "Ge2", "centre's_charge": 1.81, "centre's_neighbours": [{"atoms": "Ge2–Si5", "group": "SiH₃, which leaves", "length_ang": 3.524, "bond_order": 0.09, "charge": -0.25}, {"atoms": "Ge2–O1", "group": "OH", "length_ang": 1.767, "bond_order": 0.79, "charge": -0.86, "hydrogen_bonds_accepted": 0, "angle_from_the_leaving_atom": 90}, {"atoms": "Ge2–O3", "group": "OH", "length_ang": 1.768, "bond_order": 0.8, "charge": -0.85, "hydrogen_bonds_accepted": 0, "angle_from_the_leaving_atom": 76}, {"atoms": "Ge2–O4", "group": "OH", "length_ang": 1.773, "bond_order": 0.76, "charge": -0.82, "hydrogen_bonds_accepted": 2, "angle_from_the_leaving_atom": 66}, {"atoms": "Ge2–F6", "group": "F", "length_ang": 1.77, "bond_order": 0.61, "charge": -0.57, "hydrogen_bonds_accepted": 1, "angle_from_the_leaving_atom": 163}], "other_changing_bonds": [{"atoms": "O4–H13", "length_ang": 1.021, "bond_order": 0.66}, {"atoms": "Si5–H13", "length_ang": 2.301, "bond_order": 0.18}]}, {"point": "the products' complex", "molecules": "GeH₄O₄F⁻ + SiH₄ + NH₄⁺ + 2 H₂O", "free_energy_at_25_C_kJ_per_mol": {"ωB97M-V": 4.4, "PBE0-D3(BJ)": 22.6, "r²SCAN-D4": 5.7, "LC-ωPBE-D3(BJ)": 17.5, "ωB97M-V in C-PCM": -14.5}, "energy_without_thermal_terms_by_ωB97M-V_kJ_per_mol": -70.2, "centre": "Ge2", "centre's_charge": 1.75, "centre's_neighbours": [{"atoms": "Ge2–Si5", "group": "SiH₄, which leaves", "length_ang": 4.215, "bond_order": 0, "charge": 0.58}, {"atoms": "Ge2–O1", "group": "OH", "length_ang": 1.816, "bond_order": 0.69, "charge": -0.86, "hydrogen_bonds_accepted": 1}, {"atoms": "Ge2–O3", "group": "OH", "length_ang": 1.818, "bond_order": 0.67, "charge": -0.84, "hydrogen_bonds_accepted": 1}, {"atoms": "Ge2–O4", "group": "OH", "length_ang": 1.807, "bond_order": 0.72, "charge": -0.89, "hydrogen_bonds_accepted": 0}, {"atoms": "Ge2–F6", "group": "F", "length_ang": 1.9, "bond_order": 0.45, "charge": -0.67, "hydrogen_bonds_accepted": 0}, {"atoms": "Ge2–O8", "group": "OH", "length_ang": 1.858, "bond_order": 0.6, "charge": -0.88, "hydrogen_bonds_accepted": 1}]}], "barrier": {"at_25_C_kJ_per_mol": {"ωB97M-V": 160.9, "PBE0-D3(BJ)": 156.7, "r²SCAN-D4": 156.6, "LC-ωPBE-D3(BJ)": 178.3, "ωB97M-V in C-PCM": 146.1}, "range_over_the_methods_kJ_per_mol": 32.2, "that_range_as_percent_of_ωB97M-V's_barrier": 20, "by_ωB97M-V_it_runs": "from the separate reactants to saddle 2", "its_parts_by_ωB97M-V_kJ_per_mol": {"energy_in_a_vacuum": 2.6, "the_continuum": 93.8, "zero_point_energy": 4.6, "thermal_enthalpy": -3.4, "minus_T_times_entropy": 63.3}, "the_same_rise_by_the_structures'_B3LYP-D4_kJ_per_mol": 183.9}, "rates": [{"celsius": 25, "barrier_by_ωB97M-V_kJ_per_mol": 160.9, "log10_of_the_rate_per_second_with_1_mol_per_L_of_etchant_with_its_parts_together": {"ωB97M-V": -15.4, "PBE0-D3(BJ)": -14.7, "r²SCAN-D4": -14.6, "LC-ωPBE-D3(BJ)": -18.4, "ωB97M-V in C-PCM": -12.8}}, {"celsius": 80, "barrier_by_ωB97M-V_kJ_per_mol": 172.1, "log10_of_the_rate_per_second_with_1_mol_per_L_of_etchant_with_its_parts_together": {"ωB97M-V": -12.6, "PBE0-D3(BJ)": -12.0, "r²SCAN-D4": -11.9, "LC-ωPBE-D3(BJ)": -15.2, "ωB97M-V in C-PCM": -10.4}}], "another_path": {"mechanism": "associative: the centre takes a new group, and the bond breaks afterwards", "points": ["the reactants' complex", "saddle 1", "intermediate 1", {"point": "saddle 3", "what": "Between the two ends of its descents, Ge2–Si5 breaks.", "unstable_mode_per_cm": "124i", "that_mode_mostly_changes": ["Ge2–Si5"], "free_energy_at_25_C_kJ_per_mol": {"ωB97M-V": 157.1, "PBE0-D3(BJ)": 152.9, "r²SCAN-D4": 151.6, "LC-ωPBE-D3(BJ)": 175.2, "ωB97M-V in C-PCM": 143.5}, "energy_without_thermal_terms_by_ωB97M-V_kJ_per_mol": 81.2, "centre": "Ge2", "centre's_charge": 1.77, "centre's_neighbours": [{"atoms": "Ge2–Si5", "group": "SiH₃, which leaves", "length_ang": 3.459, "bond_order": 0.14, "charge": -0.26}, {"atoms": "Ge2–O1", "group": "OH", "length_ang": 1.761, "bond_order": 0.82, "charge": -0.87, "hydrogen_bonds_accepted": 0, "angle_from_the_leaving_atom": 89}, {"atoms": "Ge2–O3", "group": "OH", "length_ang": 1.784, "bond_order": 0.76, "charge": -0.84, "hydrogen_bonds_accepted": 1, "angle_from_the_leaving_atom": 70}, {"atoms": "Ge2–O4", "group": "OH", "length_ang": 1.77, "bond_order": 0.78, "charge": -0.86, "hydrogen_bonds_accepted": 1, "angle_from_the_leaving_atom": 83}, {"atoms": "Ge2–F6", "group": "F", "length_ang": 1.781, "bond_order": 0.59, "charge": -0.6, "hydrogen_bonds_accepted": 0, "angle_from_the_leaving_atom": 167}]}, {"point": "intermediate 2", "what": "an intermediate with the bond broken and a new group on the centre", "molecules": "GeH₃O₃F + SiH₃⁻ + NH₄⁺ + 3 H₂O", "free_energy_at_25_C_kJ_per_mol": {"ωB97M-V": 150.3, "PBE0-D3(BJ)": 142.3, "r²SCAN-D4": 139.7, "LC-ωPBE-D3(BJ)": 165.3, "ωB97M-V in C-PCM": 140.6}, "energy_without_thermal_terms_by_ωB97M-V_kJ_per_mol": 76.3, "centre": "Ge2", "centre's_charge": 1.83, "centre's_neighbours": [{"atoms": "Ge2–Si5", "group": "SiH₃, which leaves", "length_ang": 4.442, "bond_order": 0, "charge": -0.26}, {"atoms": "Ge2–O1", "group": "OH", "length_ang": 1.757, "bond_order": 0.82, "charge": -0.88, "hydrogen_bonds_accepted": 0, "angle_from_the_leaving_atom": 152}, {"atoms": "Ge2–O3", "group": "OH", "length_ang": 1.771, "bond_order": 0.78, "charge": -0.85, "hydrogen_bonds_accepted": 1, "angle_from_the_leaving_atom": 84}, {"atoms": "Ge2–O4", "group": "OH", "length_ang": 1.758, "bond_order": 0.82, "charge": -0.87, "hydrogen_bonds_accepted": 0, "angle_from_the_leaving_atom": 41}, {"atoms": "Ge2–F6", "group": "F", "length_ang": 1.765, "bond_order": 0.62, "charge": -0.58, "hydrogen_bonds_accepted": 0, "angle_from_the_leaving_atom": 94}]}, {"point": "saddle 4", "what": "Between the two ends of its descents, H12 moves from O3 to O9 and H23 moves from O9 to Si5.", "unstable_mode_per_cm": "1238i", "that_mode_mostly_changes": ["O9–H23", "Si5–H23"], "free_energy_at_25_C_kJ_per_mol": {"ωB97M-V": 163.6, "PBE0-D3(BJ)": 150.1, "r²SCAN-D4": 142.0, "LC-ωPBE-D3(BJ)": 173.2, "ωB97M-V in C-PCM": 147.0}, "energy_without_thermal_terms_by_ωB97M-V_kJ_per_mol": 104.8, "centre": "Ge2", "centre's_charge": 1.83, "centre's_neighbours": [{"atoms": "Ge2–Si5", "group": "SiH₃, which leaves", "length_ang": 4.429, "bond_order": 0, "charge": 0.02}, {"atoms": "Ge2–O1", "group": "OH", "length_ang": 1.758, "bond_order": 0.82, "charge": -0.89, "hydrogen_bonds_accepted": 0, "angle_from_the_leaving_atom": 91}, {"atoms": "Ge2–O3", "group": "OH", "length_ang": 1.757, "bond_order": 0.81, "charge": -0.88, "hydrogen_bonds_accepted": 1, "angle_from_the_leaving_atom": 80}, {"atoms": "Ge2–O4", "group": "OH", "length_ang": 1.766, "bond_order": 0.8, "charge": -0.86, "hydrogen_bonds_accepted": 0, "angle_from_the_leaving_atom": 57}, {"atoms": "Ge2–F6", "group": "F", "length_ang": 1.764, "bond_order": 0.62, "charge": -0.58, "hydrogen_bonds_accepted": 0, "angle_from_the_leaving_atom": 156}], "other_changing_bonds": [{"atoms": "O3–H12", "length_ang": 1.034, "bond_order": 0.64}, {"atoms": "Si5–H23", "length_ang": 1.833, "bond_order": 0.57}, {"atoms": "O9–H12", "length_ang": 1.523, "bond_order": 0.2}, {"atoms": "O9–H23", "length_ang": 1.253, "bond_order": 0.38}]}, "the products' complex"], "barrier_at_25_C_kJ_per_mol": {"ωB97M-V": 163.6, "PBE0-D3(BJ)": 152.9, "r²SCAN-D4": 151.6, "LC-ωPBE-D3(BJ)": 175.2, "ωB97M-V in C-PCM": 147.0}}, "net_reaction": {"about": "That bond's reaction with the neutral reagent, between separate molecules in the continuum with no explicit water, each at 1 mol/L but for water, which is pure. Against eight measured equilibria, ωB97M-V's net reactions are 28 kJ/mol (109%) too favourable for the four in which HF replaces a borate's OH, and 6 (47%) off on average for the rest. Against the NBS tables (Wagman et al., J. Phys. Chem. Ref. Data 11, Suppl. 2, 1982), ωB97M-V in SMD hydrates a lone HF 14 kJ/mol (43%) too weakly, and a water 4 kJ/mol (16%) too strongly, which by itself makes the side with HF too high.", "smiles": "F + [OH][Ge]([OH])([OH])[SiH3] >> [OH][Ge]([OH])([OH])[F] + [SiH4]", "free_energy_at_25_C_kJ_per_mol": {"ωB97M-V": -53.8, "PBE0-D3(BJ)": -39.1, "r²SCAN-D4": -53.0, "LC-ωPBE-D3(BJ)": -48.1, "CCSD(T)": -46.5, "ωB97M-V in C-PCM": -54.9}, "energy_without_thermal_terms_by_ωB97M-V_kJ_per_mol": -44.2}, "other_saddles_or_held_points": {"about": "These are the structures' own B3LYP-D4 energies, with no thermal terms, above the reactants' complex. None is on the paths above.", "list": [{"between": ["the reactants' complex", "intermediate 2"], "is_a_saddle": true, "energy_kJ_per_mol": 183.0, "changing_bonds_ang": ["Ge–Si 3.45"]}]}, "starts_in_the_search": 8113, "series": ["Ge–SiH₃, with OH or SiH₃ on the centre, in which what changes is the number of SiH₃ groups on the centre", "Ge–SiH₃, with H or OH on the centre, in which what changes is the number of OH groups on the centre", "Ge–SiH₃, with OH or F on the centre, in which what changes is the number of F groups on the centre", "M(OH)₃–M′H₃, in which what changes is the elements M and M′", "Ge(OH)₃–SiH₃ with each etchant"], "structures_ang": {"the separate cluster": ["O -1.385 -1.308 1.090", "Ge -0.523 0.125 0.419", "O -1.978 1.059 -0.066", "O 0.119 1.086 1.810", "Si 1.091 -0.348 -1.293", "H -0.780 -2.038 1.298", "H -1.753 1.912 -0.469", "H 1.022 0.824 2.055", "H 0.416 -1.147 -2.342", "H 2.199 -1.111 -0.672", "H 1.572 0.945 -1.831"], "the reactants' complex": ["O -0.807 -0.790 -0.921", "Ge -0.647 1.003 -1.075", "O 0.432 1.562 0.258", "O -2.217 1.774 -0.687", "Si 0.102 1.535 -3.281", "F -1.552 -1.410 1.469", "N 0.680 -0.846 2.706", "O 2.489 -0.284 0.569", "O 1.592 -2.009 -1.323", "O -3.005 0.727 1.721", "H -1.105 -1.065 -0.001", "H 1.236 0.999 0.335", "H -2.562 1.447 0.186", "H -0.892 1.040 -4.262", "H 0.251 3.005 -3.387", "H 1.408 0.865 -3.481", "H 0.561 0.012 3.255", "H -0.240 -1.091 2.222", "H 1.423 -0.690 1.992", "H 0.961 -1.603 3.336", "H 2.316 -0.935 -0.160", "H 3.447 -0.143 0.596", "H 0.685 -1.611 -1.249", "H 1.874 -1.828 -2.232", "H -2.491 -0.129 1.665", "H -3.937 0.465 1.749"], "saddle 1": ["O 1.073 -0.802 1.704", "Ge -0.717 -0.757 2.063", "O -0.860 -1.910 3.468", "O -1.059 0.807 2.894", "Si -2.126 -1.576 0.331", "F -0.677 1.014 0.269", "N 2.254 0.031 -0.688", "O 0.701 -0.681 -2.964", "O -1.212 1.115 -2.251", "O 1.325 2.644 0.039", "H 1.502 -1.519 2.200", "H -0.377 -1.599 4.251", "H -1.057 1.477 2.187", "H -1.304 -1.768 -0.884", "H -3.220 -0.609 0.094", "H -2.698 -2.879 0.755", "H 3.244 -0.220 -0.766", "H 2.149 1.059 -0.582", "H 1.837 -0.404 0.166", "H 1.739 -0.279 -1.543", "H -0.037 -0.038 -2.798", "H 1.103 -0.396 -3.799", "H -2.127 0.829 -2.387", "H -1.064 1.078 -1.262", "H 0.502 2.091 0.152", "H 1.106 3.290 -0.648"], "intermediate 1": ["O -0.713 -2.341 -0.193", "Ge -1.301 -0.577 0.119", "O -0.827 -0.016 -1.560", "O 0.020 -0.399 1.350", "Si -3.600 -0.835 0.711", "F -1.689 1.423 0.467", "N 2.530 1.476 0.229", "O 1.907 -0.252 -1.861", "O 1.883 -2.786 -0.727", "O 0.288 3.134 0.552", "H -1.270 -2.796 -0.843", "H -1.069 0.920 -1.652", "H -0.013 0.496 1.721", "H -4.031 -2.251 0.595", "H -4.429 0.004 -0.189", "H -3.775 -0.384 2.114", "H 2.330 0.815 -0.570", "H 3.368 2.029 0.021", "H 2.693 0.935 1.084", "H 1.710 2.116 0.374", "H 2.034 -1.156 -1.488", "H 0.926 -0.140 -1.840", "H 0.922 -2.657 -0.495", "H 2.342 -2.843 0.124", "H 0.256 3.567 1.418", "H -0.491 2.517 0.539"], "saddle 2": ["O -2.278 0.033 1.539", "Ge -0.977 1.044 0.900", "O -1.218 2.790 1.034", "O -0.369 0.355 -0.616", "Si -2.964 1.831 -1.902", "F 0.386 0.844 2.011", "N 2.827 -0.545 1.258", "O -0.240 -2.438 -0.715", "O 2.326 0.659 -1.251", "O 1.735 -3.119 1.042", "H -2.705 0.427 2.319", "H -1.882 3.094 0.385", "H -1.078 0.670 -1.279", "H -4.357 1.232 -1.969", "H -3.319 3.119 -1.161", "H -2.885 2.415 -3.302", "H 3.781 -0.504 1.629", "H 2.191 -0.016 1.869", "H 2.785 -0.118 0.304", "H 2.498 -1.540 1.205", "H -1.118 -2.764 -0.465", "H -0.316 -1.458 -0.682", "H 1.352 0.587 -1.127", "H 2.522 0.110 -2.026", "H 2.300 -3.773 0.603", "H 1.004 -2.933 0.398"], "the products' complex": ["O 0.651 0.426 -2.237", "Ge 1.221 0.539 -0.517", "O 0.927 -0.868 0.595", "O 2.180 1.953 0.070", "Si 1.383 0.246 3.684", "F 2.844 -0.291 -1.054", "N -1.860 -0.893 -2.238", "O -0.394 1.340 -0.066", "O -1.405 -2.239 0.211", "O -2.862 1.530 -1.127", "H 1.348 0.024 -2.779", "H 1.696 -1.460 0.585", "H 3.127 1.768 -0.037", "H 0.436 1.148 2.988", "H 1.586 0.744 5.070", "H 2.690 0.237 2.985", "H -0.543 -1.785 0.387", "H -1.790 -1.520 -1.405", "H -2.221 -1.400 -3.050", "H -2.469 -0.085 -1.998", "H -0.422 1.563 0.876", "H 0.828 -1.127 3.750", "H -1.195 -3.184 0.188", "H -0.910 -0.506 -2.426", "H -2.898 2.300 -1.714", "H -1.947 1.540 -0.739"], "saddle 3": ["O -1.785 1.844 0.020", "Ge -1.402 0.338 -0.809", "O -0.583 0.377 -2.394", "O -1.043 -0.977 0.320", "Si 1.956 1.061 -0.398", "F -3.031 -0.071 -1.400", "N 0.009 -0.109 2.769", "O -0.143 -2.176 -3.416", "O 0.298 -2.963 -0.833", "O -0.024 2.632 1.985", "H -1.126 2.129 0.701", "H 0.344 0.636 -2.129", "H -0.532 -1.732 -0.102", "H 2.162 2.396 0.318", "H 3.299 1.013 -1.111", "H 2.301 0.152 0.771", "H 0.963 -0.454 2.923", "H -0.579 -0.364 3.569", "H -0.377 -0.523 1.888", "H 0.028 0.926 2.655", "H -0.957 -2.528 -3.808", "H -0.363 -1.252 -3.154", "H -0.115 -3.822 -0.657", "H 0.140 -2.790 -1.796", "H -0.266 3.399 2.526", "H 0.827 2.857 1.564"], "intermediate 2": ["O 2.488 -0.193 1.519", "Ge 1.346 -1.174 0.613", "O -0.292 -1.137 1.284", "O 1.432 -0.831 -1.108", "Si -0.758 -2.277 -3.140", "F 1.936 -2.814 0.897", "N -0.123 2.179 -0.667", "O -0.720 0.775 3.251", "O -1.774 -0.141 -0.717", "O 1.148 2.146 1.866", "H 2.119 0.718 1.669", "H -0.942 -0.811 0.601", "H 0.661 -1.212 -1.640", "H -2.134 -2.191 -3.784", "H -0.737 -3.775 -2.875", "H 0.076 -2.262 -4.411", "H 0.587 2.042 -1.395", "H -0.619 3.058 -0.845", "H 0.346 2.221 0.268", "H -0.795 1.380 -0.695", "H -0.448 0.451 4.123", "H -0.590 0.011 2.641", "H -1.441 -0.720 -1.460", "H -2.743 -0.170 -0.766", "H 1.510 2.945 2.278", "H 0.469 1.782 2.493"], "saddle 4": ["O 2.151 0.079 -0.074", "Ge 1.454 -1.315 0.739", "O -0.106 -1.045 1.500", "O 1.597 -2.743 -0.291", "Si -1.228 -2.062 -2.706", "F 2.495 -1.760 2.091", "N -0.729 2.124 -0.875", "O -0.011 1.156 3.176", "O -1.808 -0.289 -0.250", "O 1.285 2.344 1.123", "H 1.900 0.936 0.367", "H -0.829 -0.757 0.819", "H 1.055 -2.688 -1.103", "H 0.112 -2.778 -2.635", "H -1.101 -1.398 -4.057", "H -2.137 -3.226 -3.024", "H -0.281 2.036 -1.793", "H -1.407 2.892 -0.910", "H -0.001 2.329 -0.158", "H -1.221 1.210 -0.633", "H -0.075 0.308 2.673", "H 0.505 0.942 3.968", "H -1.622 -1.015 -1.254", "H -2.746 -0.382 -0.017", "H 1.873 3.078 1.354", "H 0.876 2.023 1.970"]}, "run_times": ["search by a learned potential (OrbMol-v2) plus a model of solvation (26 atoms): 681 s on 32 vCPUs (AMD EPYC).", "convergence of saddles, with the descents to their ends, by B3LYP-D4 in C-PCM water, in PySCF, 5 runs (26 atoms): 799 to 2,305 s each on 8 vCPUs (AMD EPYC, Intel Xeon).", "relaxation of the lowest candidates by B3LYP-D4 in C-PCM water, in PySCF, 4 runs (26 atoms): 406 to 905 s each on 8 vCPUs (AMD EPYC).", "vibrations by B3LYP-D4 in C-PCM water, in PySCF, 8 runs (26 atoms): 782 to 1,342 s each on 16 vCPUs (AMD EPYC, Intel Xeon).", "def2-TZVPD single points in PySCF, in four functionals in SMD water, and in ωB97M-V also in C-PCM and a vacuum, 15 runs (2 to 26 atoms): 11 to 1,439 s each on 4 vCPUs (AMD EPYC).", "search by a learned potential (OrbMol-v2) plus a model of solvation, 2 runs (11 to 15 atoms): 84 to 397 s each on 16 vCPUs (AMD EPYC).", "relaxation of the lowest candidates by B3LYP-D4 in C-PCM water, in PySCF, 5 runs (2 to 15 atoms): 12 to 152 s each on 4 vCPUs (AMD EPYC).", "vibrations by B3LYP-D4 in C-PCM water, in PySCF, 5 runs (2 to 15 atoms): 7 to 250 s each on 4 vCPUs (AMD EPYC).", "search by a learned potential (OrbMol-v2) plus a model of solvation, 3 runs (2 to 8 atoms): 11 to 182 s each on 4 vCPUs (AMD EPYC)."]}